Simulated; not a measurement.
{"formula": "BaHf4(PO4)6", "space_group": "R-3", "property": "refractive index and optical absorption", "method": {"name": "r²SCAN by independent particles, moved to HSE06's gap, without excitons, local fields, phonons or spin–orbit coupling", "program": "dft", "known_error": "In our tests on 54 crystals with direct gaps over 1.2 eV, it missed the refractive index measured below the gap by 3% on average, while Abbe numbers were about a quarter too high, and absorption near the edge was often only half the measured."}, "notes": ["The onsets share the error of HSE06's gap. In our tests on 19 crystals other than halides to which it gave over 6 eV, HSE06 missed the measured gap, mostly an edge of absorption, by 0.65 eV on average, and was usually too narrow.", "The remaining notes are on the crystal's structure and ground state.", "The gap in r²SCAN is typically 20 to 30% too narrow, by our tests."], "values": {"refractive_index_at_long_wavelengths": 1.65, "electronic_permittivity": 2.72, "refractive_index_at_589_nm": 1.67, "refractive_index_at_589_nm_by_polarisation": {"across c": 1.66, "along c": 1.68}, "birefringence_at_long_wavelengths": 0.02, "birefringence_at_589_nm": 0.021, "abbe_number": 59, "onset_of_direct_absorption_at_1_per_μm_eV": 7.12, "onset_above_band_gap_eV": 0.11, "onset_of_direct_absorption_at_10_per_μm_eV": 7.33, "direct_absorption_at_589_nm_per_μm": 0, "efficiency_of_an_ideal_solar_cell_0.5_μm_thick_by_direct_absorption_percent": 0.0}, "structure": {"cell": {"a": 8.625, "c": 24.012}, "sites": [["Ba", "3a", 0, 0, 0], ["Hf", "6c", 0, 0, 0.1508], ["Hf", "6c", 0, 0, 0.3516], ["P", "18f", 0.0037, 0.288, 0.7486], ["O", "18f", -0.0053, 0.8128, 0.9068], ["O", "18f", 0.0223, 0.8194, 0.1982], ["O", "18f", 0.0575, 0.2182, 0.3987], ["O", "18f", 0.0736, 0.2227, 0.7004]], "relaxed_in": "r²SCAN", "starting_structure": "a guess, made by putting other elements into another crystal's structure, and relaxing or resizing it with learned potentials"}, "ground_state": {"method": "r²SCAN", "program": "dft", "energy_above_hull_meV_per_atom": 0, "magnetic_order": "none"}, "notes_on_the_results": {"notes": ["Every transition is moved up by 1.18 eV, which makes the least direct gap 7.03 eV, as in HSE06. That is also its band gap, to within 0.02 eV.", "The transition across r²SCAN's least direct gap, at Γ, is forbidden or nearly so: its Kane energy 2|p|²/m is under 0.01 eV. The first transition at that point whose mean Kane energy is 1 eV or more lies 0.52 eV higher.", "The polarisations' onsets lie close together: their spread, from where one reaches 1 per μm to where all do, is 0.03 eV.", "Up to 14 eV, the mean ε₂, smoothed by 0.1 eV, has peaks of 4.0 at 8.1 eV, 2.2 at 9.5 eV and 3.1 at 12.4 eV."]}, "run_times": {"this_property": ["HSE06 single point with band energies (35 atoms, 16 k-points, bands at 2 k-points): 42 s on 16 vCPUs (AMD EPYC).", "r²SCAN single point with independent-particle optics, 2 runs (35 atoms, 50 k-points): 19 s (1 k-point for the optics, 99 empty bands) and 5.2 min (141 empty bands, k·p interpolation between the k-points) on 16 vCPUs (AMD EPYC).", "Together these used 99 vCPU-minutes."]}}